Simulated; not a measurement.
{"formula": "Zn2PtO4", "space_group": "Imma", "property": "lattice thermal conductivity", "of": {"temperature_K": 300}, "method": {"name": "the phonons' Boltzmann equation with three-phonon, four-phonon and isotope scattering, and wave-like tunnelling between branches, on forces from r²SCAN", "program": "The DFT code, phono3py 4.13 and FourPhonon 1.3, with our own scripts for the force constants", "known_error": "In our test of r²SCAN near 300 K on 44 crystals that are bonded in three dimensions, it lay typically 13% above single crystals' measured values and 50% above polycrystals', and one in ten was off by a factor of 2."}, "notes": ["The conductivity is a mean over directions, for the perfect lattice as it is at 0 K, whether or not that survives to this temperature.", "The force constants were fitted to the forces in 100 randomly displaced supercells, with Born charges found by perturbation theory with r²SCAN.", "The strongest bonds set the cubic forces' share, which says little of a loosely held atom.", "The carriers' medians are weighted by the heat that each mode carries, and that of the free path needn't be the product of the other two. These medians follow whichever modes still carry the heat, so more scattering can raise them.", "Branches are counted from the lowest at each wavevector.", "The phonons' mesh has 630 wavevectors, and a listed mode's share of the heat is that of all its equivalent wavevectors together. The modes nearest Γ also stand for the longer waves that the mesh misses, so their shares, and those of the lowest frequencies, depend on the mesh.", "Tunnelling between branches is in the conductivity, and is left out of the shares of the heat and of the medians.", "The crystal is taken as perfectly ordered, and any mixing of its elements on one kind of site, as in a solid solution, would usually lower the conductivity, and greatly if their masses differ widely.", "An element's sites are numbered in the order in which the structure lists them.", "Wavevectors q are in the reciprocal axes of the conventional cell.", "The values leave out spin–orbit coupling.", "The remaining notes are on the crystal's structure and ground state.", "The gap of an oxide of Zn, Cd, In or tetravalent Sn in r²SCAN is often half the real one."], "values": {"conductivity_W_per_m_K": 20, "conductivity_by_axis_W_per_m_K": {"a": 15, "b": 28, "c": 17}, "isotopically_pure_conductivity_W_per_m_K": 20, "conductivity_in_100_nm_grains_W_per_m_K": 8.7, "conductivity_by_axis_within_one_100_nm_grain_W_per_m_K": {"a": 7.1, "b": 13, "c": 6.2}, "frequency_below_which_heat_is_carried_in_100_nm_grains_cm-1": {"50%": 80, "90%": 230}, "percent_of_heat_by_the_lowest_three_branches_in_100_nm_grains": 66, "lattice_thermal_diffusivity_mm2_per_s": 7.0, "isochoric_heat_capacity_MJ_per_m3_K": 2.85, "heat_carriers": {"median_free_path_nm": 150, "median_speed_km_per_s": 2.8, "median_lifetime_ps": 45, "percent_of_heat_capacity_that_carries_half_the_heat": 0.71}, "frequency_below_which_heat_is_carried_cm-1": {"50%": 53, "90%": 134}, "percent_of_heat_by_frequency_cm-1": {"0 to 25": 15, "25 to 50": 31, "50 to 75": 24, "75 to 100": 13, "100 to 125": 6, "125 to 150": 2, "150 to 175": 2, "175 to 200": 1, "200 to 225": 1, "over 225": 5}, "percent_of_heat_by_branch": {"1": 23, "2": 43, "3": 18, "4": 4, "5": 1, "6": 1, "7 to 42": 10}, "modes_that_carry_the_most_heat": [{"branch": 2, "at": "q = (0, 0, 1/5)", "equivalent_wavevectors": 2, "frequency_cm-1": 22, "speed_km_per_s": 2.9, "lifetime_ps": 690, "percent_of_heat": 4.9}, {"branch": 2, "at": "q = (0, 1/7, 0)", "equivalent_wavevectors": 2, "frequency_cm-1": 23, "speed_km_per_s": 3.0, "lifetime_ps": 550, "percent_of_heat": 4.1}, {"branch": 3, "at": "q = (0, 1/7, 0)", "equivalent_wavevectors": 2, "frequency_cm-1": 49, "speed_km_per_s": 6.2, "lifetime_ps": 89, "percent_of_heat": 2.9}, {"branch": 2, "at": "q = (1/9, 1/7, 1/5)", "equivalent_wavevectors": 8, "frequency_cm-1": 38, "speed_km_per_s": 3.0, "lifetime_ps": 110, "percent_of_heat": 2.5}, {"branch": 2, "at": "q = (1/9, 0, 1/5)", "equivalent_wavevectors": 4, "frequency_cm-1": 26, "speed_km_per_s": 2.6, "lifetime_ps": 250, "percent_of_heat": 2.4}, {"branch": 3, "at": "q = (1/9, 1/7, 0)", "equivalent_wavevectors": 4, "frequency_cm-1": 55, "speed_km_per_s": 5.7, "lifetime_ps": 50, "percent_of_heat": 2.2}, {"branch": 1, "at": "q = (1/9, 1/7, 0)", "equivalent_wavevectors": 4, "frequency_cm-1": 28, "speed_km_per_s": 2.8, "lifetime_ps": 200, "percent_of_heat": 2.1}, {"branch": 3, "at": "q = (0, 1/7, 1/5)", "equivalent_wavevectors": 4, "frequency_cm-1": 63, "speed_km_per_s": 5.7, "lifetime_ps": 41, "percent_of_heat": 1.9}], "heat_capacity_weighted_anharmonic_linewidth_percent_of_frequency": 1.5, "cubic_forces_at_classical_thermal_displacements_percent_of_harmonic": 15, "four_phonon_percent_of_heat_carrying_phonons_scattering": 6, "tunnelling_percent_of_conductivity": 2}, "structure": {"cell": {"a": 5.882, "b": 6.129, "c": 8.672}, "sites": [["Zn", "4c", 0.25, 0.25, 0.25], ["Zn", "4e", 0, 0.25, 0.6487], ["Pt", "4a", 0, 0, 0], ["O", "8h", 0, 0.0183, 0.233], ["O", "8i", 0.2271, 0.25, 0.9989]], "relaxed_in": "r²SCAN", "starting_structure": "a calculated one from the Materials Project"}, "ground_state": {"method": "r²SCAN", "program": "dft", "energy_above_hull_meV_per_atom": 13, "magnetic_order": "none"}, "notes_on_the_results": {"notes": ["The conductivity would be 7% higher without four-phonon scattering, and unchanged in the relaxation-time approximation.", "Our own correction for the longest sound waves, which phono3py's mesh samples poorly, gives 16% of the conductivity.", "The grains' walls are taken to scatter every phonon. The conductivity in grains includes 0.32 W/(m K) of tunnelling, which was calculated again with the walls' scattering added to the modes' widths. The values by axis within one grain include tunnelling.", "By the fitted force constants, the lowest optical mode at Γ is 96 cm⁻¹, with 84% of its kinetic energy on Zn (83% on Zn1) and 13% on Pt; and the lowest mode of the waves that double the cell, at q = (1/2, 0, 1/2), is 62 cm⁻¹, with 61% of its kinetic energy on Pt, 24% on Zn (13% on Zn1 and 11% on Zn2) and 15% on O. A mode can be low because its atoms are heavy, so these shares needn't show which atom is held most loosely.", "A separate calculation of its harmonic spectrum, by frozen waves, found no imaginary mode at its own wavevectors.", "The remaining notes are on the crystal's structure and ground state.", "The crystal lies 13 meV per atom above another structure of this formula, one built by analogy with a form of Zn₂TiO₄, in space group P4_322."]}, "run_times": {"this_property": ["Drawing of randomly displaced supercells: 2 s on 4 vCPUs (AMD EPYC).", "r²SCAN single point, 88 runs: from 7 s (70 atoms, 6 k-points) to 42 s (70 atoms, 2×2×2 k-mesh) on 16 vCPUs, summing to 19 min.", "r²SCAN single point, 16 runs (42 atoms, 12 k-points): 15 to 21 s each on 4 vCPUs (AMD EPYC), summing to 4.6 min.", "r²SCAN DFPT permittivity and Born charges with their ground state (14 atoms, 144 k-points, further k-points of its own for the field's response): 36 s on 16 vCPUs (AMD EPYC).", "phono3py and FourPhonon, phonon Boltzmann transport with three-phonon scattering and randomly sampled four-phonon processes, after a fit of force constants to given forces (14 atoms, 630 three-phonon q-points): 3.8 min on 16 vCPUs (Intel Xeon).", "Together these used 6.6 vCPU-hours."]}}